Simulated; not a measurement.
{"formula": "BeTe", "space_group": "R-3m", "property": "band gap under pressure", "method": {"name": "r²SCAN+rVV10, from cells of slightly less and more volume with the shape and atoms relaxed, at 0 K", "program": "dft", "known_error": "In our tests of r²SCAN on nine mostly stiff crystals without moments, the gap's dE/d ln V was on average 1.0 eV from the measured one and its dE/dP 7 meV per GPa, though a soft crystal's error per GPa can be many times that."}, "notes": ["Its molecules, chains or layers are only weakly bound to one another, so the modulus, and any slope per GPa, is rough.", "The slopes leave out spin–orbit coupling, which can change them.", "The remaining notes are on the crystal's structure and ground state.", "The gap in r²SCAN+rVV10 is typically 20 to 30% too narrow, by our tests.", "With spin–orbit coupling a gap in r²SCAN+rVV10 is usually too narrow, so it needn't be nearer the real one than the gap without."], "caution": "Some of these results are doubtful; see the notes after them.", "values": {"gap_slope_with_pressure_meV_per_GPa": -84.6, "gap_slope_with_log_volume_eV": 1.89, "least_direct_gap_slope_with_log_volume_eV": -0.92, "hydrostatic_bulk_modulus_GPa": 22.4}, "measured": ["Measured on BeTe (F-43m): bulk modulus 66.8 GPa.", "Measured on BeTe (zinc blende (B3), F-43m): bulk modulus 66.8 GPa (powder, 300 K)."], "structure": {"cell": {"a": 3.953, "c": 20.874}, "sites": [["Be", "6c", 0, 0, 0.1279], ["Te", "6c", 0, 0, 0.2485]], "relaxed_in": "r²SCAN+rVV10", "starting_structure": "a calculated one from the Alexandria database"}, "ground_state": {"method": "r²SCAN+rVV10", "program": "dft", "energy_above_hull_meV_per_atom": 109, "band_gap_eV": 2.19, "band_gap_with_spin_orbit_eV": 1.88, "magnetic_order": "none"}, "notes_on_the_results": {"notes": ["With 2% less and more volume (steps of 0.02 in ln V), and the shape and atoms relaxed, the pressure changes by +0.50 and −0.40 GPa, which is a bulk modulus of 22.4 GPa. Each 1% of volume changes a by 0.13% and c by 0.74%.", "The r²SCAN+rVV10 gap changes by −40 meV when squeezed and by +36 meV when stretched, so dE/d ln V is 1.89 eV and dE/dP is −84.6 meV per GPa.", "The least direct gap changes by +17 meV when squeezed and by −19 meV when stretched, so its dE/d ln V is −0.92 eV and its dE/dP is 41.3 meV per GPa.", "A slope of under 1 eV in the volume is within the method's error, so even its sign is unsure.", "The remaining notes are on the crystal's structure and ground state.", "The crystal lies 109 meV per atom above another structure of this formula, one from the Materials Project in space group F-43m."]}, "run_times": {"this_property": ["r²SCAN+rVV10 relaxation in a fixed cell, 5 runs (4 atoms, 500 k-points): from 7 s (1 step) to 12 s (4 steps) on 4 vCPUs (Intel Xeon), summing to 46 s.", "r²SCAN+rVV10 single point with band energies, 3 runs (4 atoms, 108 k-points, bands at 47 k-points): 4 to 5 s each on 4 vCPUs (Intel Xeon), summing to 13 s.", "Together these used 3.9 vCPU-minutes."]}}